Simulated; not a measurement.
{"formula": "Sr2GaAsSe5", "space_group": "Cmc2_1", "property": "surface energy and band edges", "of": {"face": "(0 1 0)", "termination": "half a plane of Se, with Se at 0.86 Å beneath it as cut"}, "method": {"name": "r²SCAN+rVV10 on a slab, with HSE06 for the band edges that are marked so", "program": "dft", "known_error": "In our tests on ten faces, ionisation energies were on average 0.4 eV off in HSE06 and 0.8 in r²SCAN, and up to 1.1 and 1.7 too low (MgO), and seven faces' affinities 0.3 and 0.4 eV off on average, and up to 0.9 and 1.2; the surface energy is untested."}, "notes": ["The band edges are the crystal's own, and leave out the face's states in the gap.", "The cut leaves half of one plane on each side, and a face that ends in a whole plane can have very different values.", "The cut breaks 11.9 Sr–Se (3.08 to 3.31 Å) bonds per nm², for the two new faces together.", "The slab is bare and stoichiometric. A learned potential (PET-OMat) chose its cut and starting positions, from which r²SCAN+rVV10 relaxed it, with its middle held. A reconstruction may have been missed.", "The remaining notes are on the crystal's structure and ground state.", "The gap in r²SCAN+rVV10 is typically 20 to 30% too narrow, by our tests."], "values": {"surface_energy_J_per_m2": 0.66, "ionisation_energy_eV": 5.8, "electron_affinity_eV": 4.47, "ionisation_energy_hse06_eV": 5.97, "electron_affinity_hse06_eV": 4.28, "gap_at_face_eV": 0.97, "filled_surface_states_above_valence_top_eV": 0.37, "tensile_surface_stress_averaged_over_directions_N_per_m": 0.4, "outer_atoms_move_out_from_slab_middle_A": {"Se": 0.0}}, "structure": {"cell": {"a": 4.032, "b": 18.259, "c": 12.515}, "sites": [["Sr", "4a", 0, 0.1116, 0], ["Sr", "4a", 0, 0.1283, 0.378], ["Ga", "4a", 0, 0.4358, 0.2418], ["As", "4a", 0, 0.2183, 0.661], ["Se", "4a", 0, 0.0453, 0.6333], ["Se", "4a", 0, 0.2804, 0.0209], ["Se", "4a", 0, 0.3115, 0.3142], ["Se", "4a", 0, 0.3507, 0.6861], ["Se", "4a", 0, 0.4981, 0.905]], "relaxed_in": "r²SCAN+rVV10", "starting_structure": "a calculated one from the Alexandria database", "slab": {"atoms": 54, "thickness_A": 27.4, "surface_cell": {"a": 4.03, "b": 12.51, "gamma": 90.0}}}, "ground_state": {"method": "r²SCAN+rVV10", "program": "dft", "energy_above_hull_meV_per_atom": 16, "magnetic_order": "none"}, "notes_on_the_results": {"notes": ["Another cut of this face gives 0.64 J/m²."]}, "run_times": {"this_property": ["The learned potential PET-OMat, first guess at the structure, which DFT may not use (18 atoms): 12 s on 4 vCPUs (AMD EPYC).", "The learned potential PET-OMat, screening and relaxations of candidate slabs, 3 runs (at most 128 atoms): from 90 s (1 face) to 10 min (14 faces) on 16 vCPUs (AMD EPYC), summing to 13 min.", "r²SCAN+rVV10 relaxation in a fixed cell, 10 runs (cell with vacuum): from 73 s (36 atoms, 8 k-points, 7 steps) to 7.8 min (162 atoms, 2 k-points, 10 steps) on 16 vCPUs (Intel Xeon), summing to 35 min.", "r²SCAN+rVV10 single point, 14 runs: from 25 s (18 atoms, 84 k-points) to 6.5 min (162 atoms, 4 k-points, cell with vacuum) on 16 vCPUs, summing to 29 min.", "r²SCAN+rVV10 single point, 2 runs (18 atoms): 45 s (32 k-points) and 50 s (48 k-points) on 4 vCPUs (Intel Xeon).", "r²SCAN+rVV10 single point with band energies, 5 runs (cell with vacuum): from 3.5 min (54 atoms, 21 k-points, bands at 21 k-points) to 20 min (162 atoms, 4 k-points, bands at 9 k-points) on 16 vCPUs, summing to 46 min.", "r²SCAN+rVV10 single point with band energies, 2 runs (18 atoms, bands at 1 k-point): 38 s (20 k-points) and 64 s (60 k-points) on 4 vCPUs (Intel Xeon).", "HSE06 single point with band energies (18 atoms, 60 k-points, bands at 2 k-points): 38 s on 32 vCPUs (AMD EPYC).", "HSE06 single point, 3 runs (cell with vacuum): from 3.8 min (36 atoms, 8 k-points) to 5.1 min (108 atoms, 1 k-point) on 16 vCPUs (Intel Xeon), summing to 14 min.", "Together these used 37 vCPU-hours.", "These runs were for 5 cuts of its faces together."]}}